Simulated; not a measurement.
{"formula": "VNiRuPt", "space_group": "Pmmm", "property": "magnetic ordering temperature, exchange couplings and magnons", "method": {"name": "r²SCAN linear response, with a classical Monte Carlo", "program": "The DFT code and UppASD 6.0.2"}, "notes": ["The spins are turned slightly, with all the electrons free to relax, and the energy is mapped on E = −Σ J e·e over pairs of unit vectors, so a positive J favours parallel spins.", "The Curie–Weiss temperature is much rougher than an ordering temperature, and can have the wrong sign where couplings compete.", "A coupling's neighbours are the number of such pairs that an atom of its first site has, on average.", "The values leave out spin–orbit coupling.", "The remaining notes are on the crystal's structure and ground state.", "The magnetic orders were compared without spin–orbit coupling, which is strong on Ru, and can change which is lowest.", "r²SCAN can give a metal moments that are too large, or that the real one lacks, and can choose the wrong order."], "caution": "Some of these results are doubtful; see the notes after them.", "structure": {"cell": {"a": 3.569, "b": 3.732, "c": 3.942}, "sites": [["V", "1a", 0, 0, 0], ["Ni", "1g", 0, 0.5, 0.5], ["Ru", "1f", 0.5, 0.5, 0], ["Pt", "1d", 0.5, 0, 0.5]], "relaxed_in": "r²SCAN", "starting_structure": "a calculated one from the Alexandria database"}, "values": {"curie_temperature_K": 579, "mean_field_temperature_K": 648, "curie_weiss_temperature_K": 648, "model_keeps_the_order": true, "magnon_bandwidth_meV": 524, "spin_wave_stiffness_meV_Å2": 3430, "exchange_stiffness_pJ_per_m": 17, "mean_spins_by_hirshfeld_partitioning_μB": {"V": 0.97}, "chief_couplings": [{"pair": "V–V", "distance_Å": 3.57, "neighbours": 2, "J_meV": 1.3}, {"pair": "V–V", "distance_Å": 3.73, "neighbours": 2, "J_meV": 5.2}, {"pair": "V–V", "distance_Å": 3.94, "neighbours": 2, "J_meV": 0.8}, {"pair": "V–V", "distance_Å": 5.16, "neighbours": 4, "J_meV": 18.2}, {"pair": "V–V", "distance_Å": 5.32, "neighbours": 4, "J_meV": 5.8}, {"pair": "V–V", "distance_Å": 5.43, "neighbours": 4, "J_meV": 2.7}, {"pair": "V–V", "distance_Å": 8.27, "neighbours": 4, "J_meV": 1.0}, {"pair": "V–V", "distance_Å": 10.33, "neighbours": 4, "J_meV": 3.2}]}, "ground_state": {"method": "r²SCAN", "program": "dft", "energy_above_hull_meV_per_atom": 18, "magnetic_order": "ferrimagnetic"}, "notes_on_the_results": {"notes": ["In this calculation it is a metal. The moments on Ni (0.67 μB), Ru (0.81 μB) and Pt (0.15 μB) count as induced, and not as spins. Induced moments are by Hirshfeld's partitioning. The spins of V are given the atoms' own moments, by Hirshfeld's partitioning, since the DFT code's figure for the moment that turns with each is much smaller, or of the other sign. The magnons depend on that choice, and are rough.", "All of one atom's couplings add up to: V +167 meV. The model fades them out between 12 and 24 Å, and each sum is of the faded ones, though the chief couplings are given whole.", "In the model this order is stable against every small turn, so no spiral, canting or other order lies lower.", "Moments this small change their size as they turn, which the model leaves out, so the temperatures may be wrong by a factor of two or more.", "The magnons are from linear spin-wave theory without anisotropy. Their stiffness is the geometric mean of three principal values that run from 1700 to 4800 meV Å². The stiffness is for the crystal's own net moment, which is 0.68 times the sum of the model's spins. The higher magnons would be broadened by the electrons' spin flips. The model holds these small moments at a fixed size, so its magnons may be far off.", "The response is on a k-mesh of 2,000 points, with a smearing of 0.1 eV.", "A metal's distant couplings converge slowly. In our test on 142 metals of up to 16 atoms, by the force theorem, a k-mesh 1.5 times as fine, with the couplings faded out by 36 Å, changed the mean-field temperature by a median 1%. It changed those stiffnesses and magnon speeds that we would give as values by a median 3%, and one in ten by over 14%, and it reversed the order's stability against small turns in 9 of the metals."]}, "run_times": {"this_property": ["r²SCAN single point (4 atoms, 300 k-points, spin-polarised, light settings): 8 s on 4 vCPUs (AMD EPYC).", "r²SCAN single point with exchange couplings (4 atoms, 2,000 k-points, spin-polarised): 32 min on 8 vCPUs (Intel Xeon).", "UppASD, classical Heisenberg Monte Carlo temperature scan with the model's ground state and spin waves (1 spin and 544 couplings per cell, supercells of some thousands of spins): 4.2 min on 4 vCPUs (AMD EPYC).", "Together these used 4.5 vCPU-hours."]}}